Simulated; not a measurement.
{"formula": "Ta3Si2", "space_group": "P4/mbm", "property": "orbital make-up of the electronic states", "method": {"name": "r²SCAN, with Löwdin's projections of the states", "program": "our DFT code", "known_error": "In our tests on 61 crystals, our DFT code and VASP agreed within 0.05 eV on a centre and 1 point on a share nine times in ten, but another choice of orbitals often changes a share by 10 to 60% of itself, and typically moves a centre by 0.1 eV, or by 0.3 for an early metal's d and 0.7 for a metal's p."}, "notes": ["Our DFT code projects the states on free atoms' orbitals, made orthogonal by Löwdin's method, and our own script averages over energy, so counts and shares are approximate.", "A shell's centre is the mean energy of the middle 80% of its filled states, over all its element's atoms, and its marks are the means around their 10% and 90% points. Its count includes its share of the bonds, so a formally empty shell has one too.", "Energies are from the Fermi level, and states are counted down to −17 eV. A shell may have gaps between its marks, so its centre is a mean and needn't be a level. Weight in a distant band can pull a mark far out, and the centre too.", "Densities of states are of both spins, and are converged to about 5%, except beside narrow peaks and in dips. Those at the Fermi level are averaged over about 0.1 eV, so beside a steep edge they take in its tail.", "The rest of the states lies in shells that aren't named, such as most elements' outer s, or in no orbital, as between the atoms. Most metals' empty p shells aren't projected on, so their neighbours' counts and shares take in part of that weight.", "These states are calculated without spin–orbit coupling, which would split Ta 5d."], "values": {"filled_shells": {"Ta 5d": {"electrons_per_atom": 4.2, "centre_eV": -3.14, "lower_mark_eV": -6.9, "upper_mark_eV": -0.9}, "Si 3p": {"electrons_per_atom": 2.9, "centre_eV": -4.75, "lower_mark_eV": -8.1, "upper_mark_eV": -2.5}}, "states_at_the_fermi_level_per_eV_per_atom": 0.57, "mean_states_per_eV_per_atom_in_ranges_from_the_fermi_level": {"−1.5 to 0 eV": 0.32, "−0.3 to 0 eV": 0.5, "0 to 0.3 eV": 0.53, "0 to 1.5 eV": 0.55}, "shares_at_the_fermi_level_percent": {"Ta 5d": 84, "Si 3p": 8, "the rest": 7}, "states_at_the_fermi_level_per_eV_per_atom_of_its_element": {"Ta 5d": 0.8, "Si 3p": 0.12}}, "structure": {"cell": {"a": 6.68, "c": 3.5}, "sites": [["Ta", "2a", 0, 0, 0], ["Ta", "4h", 0.1707, 0.6707, 0.5], ["Si", "4g", 0.372, 0.872, 0]], "relaxed_in": "r²SCAN", "starting_structure": "a calculated one from the Open Quantum Materials Database"}, "ground_state": {"method": "r²SCAN", "program": "our DFT code", "energy_above_hull_meV_per_atom": 44, "magnetic_order": "none"}, "notes_on_the_results": {"notes": ["Within 1.5 eV of the Fermi level the density of states, per eV and atom and averaged over about 0.1 eV, is highest (0.69) at +0.60 eV. Within 1.5 eV of the Fermi level it is lowest (0.21) at −0.50 eV."]}, "run_times": {"this_property": ["Our DFT code, r²SCAN single point with density of states (10 atoms, 360 k-points, 1,900-point k-mesh for the density of states): 15 s on 16 vCPUs (AMD EPYC)."]}}